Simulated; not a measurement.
{"formula": "InGeS3", "space_group": "C2/m", "property": "lattice thermal conductivity", "of": {"temperature_K": 600}, "method": {"name": "the phonons' Boltzmann equation with three-phonon, four-phonon and isotope scattering, and wave-like tunnelling between branches, on forces from r²SCAN+rVV10", "program": "The DFT code, phono3py 4.13 and FourPhonon 1.3, with our own scripts for the force constants", "known_error": "In our test of r²SCAN+rVV10 near 300 K on 14 crystals of layers or chains, and none of molecules, it was typically a factor of 1.4 from the measured value, and mostly too high."}, "notes": ["The crystal is taken as perfectly ordered, and any mixing of its elements on one kind of site, as in a solid solution, would usually lower the conductivity, and greatly if their masses differ widely.", "The conductivity is a mean over directions, for the perfect lattice as it is at 0 K, whether or not that survives to this temperature.", "The force constants were fitted to the forces in 142 randomly displaced supercells, with Born charges found by perturbation theory with r²SCAN.", "The strongest bonds set the cubic forces' share, which says little of a loosely held atom.", "The carriers' medians are weighted by the heat that each mode carries, and that of the free path needn't be the product of the other two. These medians follow whichever modes still carry the heat, so more scattering can raise them.", "Branches are counted from the lowest at each wavevector.", "The phonons' mesh has 850 wavevectors, and a listed mode's share of the heat is that of all its equivalent wavevectors together. The modes nearest Γ also stand for the longer waves that the mesh misses, so their shares, and those of the lowest frequencies, depend on the mesh. The four-phonon rates are sampled at random, so the lifetime and share of a mode that is scattered mostly that way can be far off.", "Tunnelling between branches is in the conductivity, and is left out of the shares of the heat and of the medians.", "An element's sites are numbered in the order in which the structure lists them.", "Wavevectors q are in the reciprocal axes of the conventional cell."], "caution": "Some of these results are doubtful; see the notes after them.", "structure": {"cell": {"a": 12.357, "b": 3.628, "c": 10.1, "beta": 90.83}, "sites": [["In", "4i", 0.0955, 0, 0.4294], ["Ge", "4i", 0.3999, 0, 0.201], ["S", "4i", 0.1456, 0, 0.9227], ["S", "4i", 0.3097, 0, 0.3903], ["S", "4i", 0.4227, 0, 0.7581]], "relaxed_in": "r²SCAN+rVV10", "starting_structure": "a calculated one from the Alexandria database"}, "values": {"conductivity_W_per_m_K": 1.3, "conductivity_by_axis_W_per_m_K": {"a": null, "b": 2.7, "c": null}, "isotopically_pure_conductivity_W_per_m_K": 1.3, "conductivity_in_100_nm_grains_W_per_m_K": 1.1, "frequency_below_which_heat_is_carried_in_100_nm_grains_cm-1": {"50%": 73, "90%": 192}, "percent_of_heat_by_the_lowest_three_branches_in_100_nm_grains": 42, "lattice_thermal_diffusivity_mm2_per_s": 0.71, "isochoric_heat_capacity_MJ_per_m3_K": 1.78, "heat_carriers": {"median_free_path_nm": 5.1, "median_speed_km_per_s": 2.1, "median_lifetime_ps": 2.1, "percent_of_heat_capacity_that_carries_half_the_heat": 2.3}, "frequency_below_which_heat_is_carried_cm-1": {"50%": 54, "90%": 168}, "percent_of_heat_by_frequency_cm-1": {"0 to 50": 47, "50 to 100": 23, "100 to 150": 17, "150 to 200": 5, "200 to 250": 2, "250 to 300": 1, "over 300": 5}, "percent_of_heat_by_branch": {"1": 16, "2": 16, "3": 19, "4": 6, "5": 5, "6": 3, "7 to 30": 35}, "modes_that_carry_the_most_heat": [{"branch": 3, "at": "q = (0, 1/17, 0)", "equivalent_wavevectors": 2, "frequency_cm-1": 28, "speed_km_per_s": 5.0, "lifetime_ps": 25, "percent_of_heat": 4.4}, {"branch": 1, "at": "q = (0, 0, 1/5)", "equivalent_wavevectors": 2, "frequency_cm-1": 14, "speed_km_per_s": 2.7, "lifetime_ps": 40, "percent_of_heat": 2.8}, {"branch": 1, "at": "q = (0, 1/17, 0)", "equivalent_wavevectors": 2, "frequency_cm-1": 10, "speed_km_per_s": 2.1, "lifetime_ps": 79, "percent_of_heat": 2.4}, {"branch": 3, "at": "q = (0, 1/17, 1/5)", "equivalent_wavevectors": 4, "frequency_cm-1": 33, "speed_km_per_s": 4.1, "lifetime_ps": 8.7, "percent_of_heat": 2.1}, {"branch": 2, "at": "q = (0, 1/17, 1/5)", "equivalent_wavevectors": 4, "frequency_cm-1": 19, "speed_km_per_s": 2.1, "lifetime_ps": 24, "percent_of_heat": 1.6}, {"branch": 3, "at": "q = (1/5, 1/17, 0)", "equivalent_wavevectors": 4, "frequency_cm-1": 32, "speed_km_per_s": 4.1, "lifetime_ps": 7.2, "percent_of_heat": 1.6}, {"branch": 3, "at": "q = (0, 0, 1/5)", "equivalent_wavevectors": 2, "frequency_cm-1": 18, "speed_km_per_s": 2.6, "lifetime_ps": 24, "percent_of_heat": 1.5}, {"branch": 3, "at": "q = (1/5, 1/17, −1/5)", "equivalent_wavevectors": 4, "frequency_cm-1": 34, "speed_km_per_s": 3.8, "lifetime_ps": 8.0, "percent_of_heat": 1.4}], "heat_capacity_weighted_anharmonic_linewidth_percent_of_frequency": 5.8, "cubic_forces_at_classical_thermal_displacements_percent_of_harmonic": 25, "four_phonon_percent_of_heat_carrying_phonons_scattering": 21, "tunnelling_percent_of_conductivity": 15}, "ground_state": {"method": "r²SCAN+rVV10", "program": "dft", "energy_above_hull_meV_per_atom": 87, "magnetic_order": "none"}, "notes_on_the_results": {"notes": ["The lowest value by direction isn't settled, since much of it is tunnelling between modes, which this method overestimates across weakly bound layers or chains. So only the highest counts as a value.", "The conductivity would be 28% higher without four-phonon scattering, and 6% lower in the relaxation-time approximation.", "Our own correction for the longest sound waves, which phono3py's mesh samples poorly, gives 9% of the conductivity.", "The grains' walls are taken to scatter every phonon. The conductivity in grains includes 0.19 W/(m K) of tunnelling, which was calculated again with the walls' scattering added to the modes' widths.", "Tunnelling isn't calculated again for the mean values without four-phonon scattering and with one isotope of each element, but is held at 0.19 W/(m K).", "By the fitted force constants, the lowest optical mode at Γ is 37 cm⁻¹, moving the atoms mostly along b, with 80% of its kinetic energy on In and 14% on S; and the lowest mode of the waves that double the cell, at q = (1, 0, 1/2), is 23 cm⁻¹, moving the atoms mostly along c, with 79% of its kinetic energy on In and 19% on S (16% on S3). Under 40 cm⁻¹ the fit can be off by tens of cm⁻¹, and can hide a weak instability. A mode can be low because its atoms are heavy, so these shares needn't show which atom is held most loosely.", "At 600 K its phonons are strongly damped. Heat then also shifts their frequencies, which is left out, and can change the value by a third or more.", "A separate calculation of its harmonic spectrum, by frozen waves, found no imaginary mode at its own wavevectors.", "The remaining notes are on the crystal's structure and ground state.", "The crystal lies 87 meV per atom above another structure of this formula, one from our own calculations in space group R-3.", "At its size, the gap in r²SCAN+rVV10 is typically 20 to 40% too narrow, by our tests, and can be under half the real one."]}, "run_times": {"this_property": ["Drawing of randomly displaced supercells: 2 s on 4 vCPUs (AMD EPYC).", "r²SCAN+rVV10 single point, 140 runs: from 5 s (30 atoms, 12 k-points) to 25 s (50 atoms, 24 k-points) on 16 vCPUs, summing to 25 min.", "r²SCAN+rVV10 single point, 6 runs (30 atoms, 2×2×2 k-mesh): 13 to 18 s each on 4 vCPUs (AMD EPYC), summing to 94 s.", "r²SCAN DFPT permittivity and Born charges with their ground state (10 atoms, 108 k-points, further k-points of its own for the field's response): 34 s on 16 vCPUs (AMD EPYC).", "phono3py and FourPhonon, phonon Boltzmann transport with three-phonon scattering and randomly sampled four-phonon processes, after a fit of force constants to given forces (10 atoms, 850 three-phonon q-points): 4.7 min on 16 vCPUs (AMD EPYC).", "Together these used 8.0 vCPU-hours."]}}